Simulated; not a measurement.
{"formula": "FeTaO4", "space_group": "Cmmm", "property": "Bader charges", "method": {"name": "r²SCAN+U (U = 2.5 eV on Fe), with Bader's analysis of the density", "program": "our DFT code", "known_error": "In our tests on over 100 crystals, our DFT code's and VASP's mean charges of an element differed by 0.01 e in the median, and by about 0.3 e at most, in perchlorates, where our DFT code's match a calculation with all the electrons."}, "notes": ["A Bader charge is not an oxidation state: in a salt it's usually smaller, and in an alloy it also counts how the atoms share the space.", "Our own script averages the atoms' charges, and gives any maximum of the density on a bond between two like atoms of a non-metal or metalloid to those atoms.", "The values leave out spin–orbit coupling.", "The remaining notes are on the crystal's structure and ground state.", "In our tests on oxides, the gap in r²SCAN with a U missed measured ones by 0.5 eV on average, and was about as often too wide as too narrow.", "r²SCAN+U can choose the wrong magnetic order, or give one to a crystal that really has none."], "values": {"mean_charges_e": {"Fe": 2.0, "Ta": 3.04, "O": -1.26}, "mean_basin_volumes_Å3": {"Fe": 7.6, "Ta": 9.0, "O": 12.6}}, "structure": {"cell": {"a": 6.538, "b": 6.711, "c": 3.057}, "sites": [["Fe", "2a", 0, 0, 0], ["Ta", "2c", 0.5, 0, 0.5], ["O", "4h", 0.1996, 0, 0.5], ["O", "4i", 0, 0.3081, 0]], "relaxed_in": "r²SCAN+U (U = 2.5 eV on Fe)", "starting_structure": "a calculated one from the Alexandria database"}, "ground_state": {"method": "r²SCAN+U", "program": "our DFT code", "energy_above_hull_meV_per_atom": 33, "magnetic_order": "antiferromagnetic"}, "notes_on_the_results": {"notes": ["The remaining notes are on the crystal's structure and ground state.", "The crystal lies 33 meV per atom above another structure of this formula, one from the Materials Project in space group P2/c."]}, "run_times": {"this_property": ["Our DFT code, r²SCAN+U single point with Bader charges (12 atoms, 288 k-points, spin-polarised): 8 s on 16 vCPUs (AMD EPYC)."]}}